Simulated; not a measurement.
{"formula": "IrPS", "space_group": "P2_1/c", "property": "Mössbauer parameters", "of": {"nucleus": "193Ir"}, "method": {"name": "r²SCAN", "program": "dft", "known_error": "These runs use's own PAW data, which differ from the ground state's."}, "notes": ["Spin–orbit coupling is left out, which can move the gradients at and beside Ir. In our tests it moved some heavy elements' by next to nothing, and Bi's in Bi₂Se₃ by over half.", "The remaining notes are on the crystal's structure and ground state.", "The gap in r²SCAN is typically 20 to 30% too narrow, by our tests."], "values": {"sites": {"Ir": {"isomer_shift_mm_per_s": 0.13, "quadrupole_splitting_mm_per_s": 1.43, "Vzz_1e21_V_per_m2": 9.13, "asymmetry": 0.32, "Vzz_axis": "at 52° to its shortest bond (to P)"}}}, "structure": {"cell": {"a": 5.838, "b": 5.673, "c": 5.8, "beta": 102.1}, "sites": [["Ir", "4e", 0.2428, 0.008, 0.2483], ["P", "4e", 0.1451, 0.1157, 0.8534], ["S", "4e", 0.3433, 0.6146, 0.1606]], "relaxed_in": "r²SCAN", "starting_structure": "a calculated one from the Alexandria database"}, "ground_state": {"method": "r²SCAN", "program": "dft", "energy_above_hull_meV_per_atom": 41, "magnetic_order": "none"}, "notes_on_the_results": {"notes": ["The parameters are for atoms at rest. Velocities are for the γ ray of 73 keV. The splitting has the sign of eQVzz, for the ground level's tabulated quadrupole moment Q of +751 mb (Stone, IAEA, INDC(NDS)-0833, 2021).", "By Löwdin's projections in the DFT code, Ir's d orbitals hold 7.96 electrons, and dxy + dx²−y² − (dxz + dyz)/2 − dz² is −0.06, with z along the axis of Vzz. These counts move charge from anions to cations, so they compare only between sites with like neighbours, and to about 0.03 electron. A positive imbalance makes Vzz more positive, but uneven p orbitals, which aren't counted, often outweigh it.", "The isomer shift is against Ir metal, from the density at the nucleus by a straight line that is fitted to the measured shifts of 7 sites. So few sites make the known error itself unsure, and five of them are complex ions, which we calculated in salts of our own choice.", "The remaining notes are on the crystal's structure and ground state.", "The crystal lies 41 meV per atom above another structure of this formula, one built by analogy with a form of IrSbS, in space group Pca2_1."]}, "run_times": {"this_property": ["r²SCAN single point with electric field gradients (12 atoms, 200 k-points): 24 s on 4 vCPUs (Intel Xeon).", "r²SCAN single point (12 atoms, 200 k-points): 20 s on 4 vCPUs (AMD EPYC).", "Together these used 2.9 vCPU-minutes."]}}